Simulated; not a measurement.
{"formula": "V5WCr6", "space_group": "Cmmm", "property": "electric field gradients and quadrupole couplings", "method": {"name": "r²SCAN", "program": "dft", "known_error": "In our tests on 74 crystals, none a known magnet or with a U, 83 quadrupole couplings lay typically 10% from the measured ones, but small ones can be far off, and in four salts with nearly degenerate d orbitals Fe's Mössbauer splittings were mostly 1.6 to 3 times too large."}, "notes": ["Spin–orbit coupling is left out, which can move the gradients at and beside W. In our tests it moved some heavy elements' by next to nothing, and Bi's in Bi₂Se₃ by over half.", "The gradients are those of the magnetic state, whose order, uneven filling of the orbitals or slight distortion can give a site a gradient or an asymmetry that the structure's symmetry forbids.", "The remaining notes are on the crystal's structure and ground state.", "r²SCAN puts the magnetic metals Cr, Fe and Co too low in energy beside many of their compounds, so one that has been made can seem unstable, most of all where that element is among its competing phases.", "r²SCAN can give a metal moments that are too large, or that the real one lacks, and can choose the wrong order."], "caution": "Some of these results are doubtful; see the notes after them.", "structure": {"cell": {"a": 4.179, "b": 12.538, "c": 5.909}, "sites": [["V", "2a", 0, 0, 0], ["V", "4i", 0, 0.333, 0], ["V", "4j", 0, 0.3314, 0.5], ["W", "2d", 0, 0, 0.5], ["Cr", "4l", 0, 0.5, 0.2479], ["Cr", "8n", 0, 0.1676, 0.2484]], "relaxed_in": "r²SCAN", "starting_structure": "a calculated one from the Alexandria database"}, "values": {"sites": null}, "ground_state": {"method": "r²SCAN", "program": "dft", "energy_above_hull_meV_per_atom": 56, "magnetic_order": "ferrimagnetic"}, "notes_on_the_results": {"notes": ["The gradients are for atoms at rest. Vzz is the tensor's principal value of largest size, in 10²¹ V/m², and η its asymmetry. C_Q is the size of eQVzz/h, for ⁵¹V, which has spin 7/2 and Q = −52 mb (Stone, IAEA, INDC(NDS)-0833, 2021). A site's number counts its element's sites in the structure's order. None is given as a value, since a gradient at V didn't settle.", "The gradient at V1 didn't settle, since its Vzz of about +0.09 changes by 0.04 on a coarser mesh of k-points.", "The gradient at V2 didn't settle, since its Vzz of about −0.06 changes by 0.06 on a coarser mesh of k-points.", "The gradient at V3 didn't settle, since its Vzz of about +0.05 changes by 0.06 on a coarser mesh of k-points.", "Vzz at other sites: W +1.05 (with η = 0.85, so of unsure sign), Cr1 +0.36 (with η = 0.95, so of unsure sign), Cr2 −0.36. Vzz at W is unsure, since it changes much with the k-points.", "At another element's site that isn't called unsure, a coarser mesh of k-points may change the gradient by up to a quarter, or by 0.04 × 10²¹ V/m² where it is small."]}, "run_times": {"this_property": ["r²SCAN single point with electric field gradients, 2 runs (12 atoms, spin-polarised): 78 s (560 k-points) and 2.0 min (1,200 k-points) on 16 vCPUs (AMD EPYC)."]}}